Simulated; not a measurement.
{"formula": "Li3Y3PaS8", "space_group": "R-3m", "property": "band gap", "method": {"name": "HSE06, without phonons or spin–orbit coupling", "program": "dft", "known_error": "We have no test on such magnets, and in our tests on four magnetic dioxides of actinides HSE06 missed the measured gap by 0.3 eV on average."}, "notes": ["The least direct gap is taken within one spin.", "HSE06 with spin–orbit coupling isn't set up here for magnets.", "Spin–orbit coupling, which is left out, splits a partly filled f shell, and may change this gap markedly.", "Coordinates of k are in the reciprocal axes of the conventional cell.", "The remaining notes are on the crystal's structure and ground state.", "Few compounds of Pa have been made, so a missing competing phase is likelier than usual.", "A partly filled 5f shell has several states in r²SCAN, and a calculation can end in one that is up to 0.1 eV per atom above the lowest, with another gap and another ranking of the magnetic orders.", "r²SCAN puts the filled 5f levels of protactinium too high and the empty ones too low, so the real gap may be much wider than r²SCAN's.", "The ground state's two gaps alone don't show whether spin–orbit coupling has inverted the bands.", "r²SCAN can choose the wrong magnetic order, or give one to a crystal that really has none."], "caution": "The crystal's structure or ground state is in some doubt; see the notes after the results.", "values": {"band_gap_eV": 1.47, "gap_type": "indirect, but nearly direct", "valence_top_at": "zone-boundary point k = (0, 0, 1.5)", "conduction_bottom_at": "Γ", "least_direct_gap_eV": 1.48, "least_direct_gap_at": "Γ", "band_gap_with_spin_orbit_eV": null}, "structure": {"cell": {"a": 7.916, "c": 18.486}, "sites": [["Li", "9d", 0.5, 0, 0.5], ["Y", "9e", 0.5, 0, 0], ["Pa", "3a", 0, 0, 0], ["S", "6c", 0, 0, 0.2508], ["S", "18h", 0.1651, 0.8349, 0.0816]], "relaxed_in": "r²SCAN", "starting_structure": "a calculated one from the Alexandria database"}, "ground_state": {"method": "r²SCAN", "program": "dft", "energy_above_hull_meV_per_atom": 30, "band_gap_eV": 0.27, "band_gap_with_spin_orbit_eV": 0.14, "magnetic_order": "ferromagnetic", "kind_of_order_is_decided_in_this_method": false}, "notes_on_the_results": {"notes": ["Both edges belong to the majority spin.", "The remaining notes are on the crystal's structure and ground state.", "The ground state's moments on protactinium are the spins alone, without the orbital moments that spin–orbit coupling brings. The real moments on protactinium, and their order, may be quite different, or they may vanish.", "The magnetic order is undecided, since the lowest states are too close to rank with confidence. The spins lie 7.7 Å or more apart and hardly couple, so they would be paramagnetic at all but the lowest temperatures.", "The gap depends on the order: in r²SCAN and on the same k-points, another state, with opposed spins and no net moment, has a gap that is 0.07 eV wider."]}, "run_times": {"this_property": ["HSE06 single point with band energies, 2 runs (15 atoms, 3×3×3 k-mesh, bands at 4 k-points, spin-polarised): 2.4 to 2.5 min each on 16 vCPUs (Intel Xeon).", "PBEsol+U single point, 6 runs (15 atoms, 2×2×2 k-mesh, spin-polarised): 13 s to 2.7 min each on 4 vCPUs (Intel Xeon), summing to 9.3 min.", "PBEsol+U search for the lowest filling of the orbitals (15 atoms, 2×2×2 k-mesh, spin-polarised, light settings): 13 s on 4 vCPUs (Intel Xeon).", "Together these used 2.0 vCPU-hours."]}}